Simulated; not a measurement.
{"formula": "Cs3Sb2Cl9", "space_group": "P-3m1", "property": "relaxed structure and ground state", "method": {"name": "PBEsol", "program": "dft", "in_general": "The crystal is relaxed with density functional theory in a plane-wave PAW code, using PBEsol, a GGA functional, with spin. DFT starts from a learned potential's guess (PET-MAD or PET-OMat) where that lies near the starting structure, and from the starting structure too where the guess goes far. A few collinear magnetic orders are tried wherever a moment survives, and the relaxation keeps the starting symmetry unless such an order lowers it. All this is at 0 K, for perfectly ordered crystals, without zero-point energy, spin–orbit coupling, a Hubbard U or long-range dispersion forces."}, "values": {"volume_Å3_per_atom": 32.66, "density_g_per_cm3": 3.49, "formation_energy_eV_per_atom": -1.492, "band_gap_eV": 2.17, "least_direct_gap_eV": 2.25, "magnetic_order": "none"}, "structure": {"cell": {"a": 7.557, "c": 9.245}, "sites": [["Cs", "1a", 0, 0, 0], ["Cs", "2d", "1/3", "2/3", 0.3353], ["Sb", "2d", "1/3", "2/3", 0.8146], ["Cl", "3e", 0.5, 0, 0], ["Cl", "6i", 0.1736, 0.8264, 0.6645]], "relaxed_in": "PBEsol", "starting_structure": "a measured one from the Crystallography Open Database", "before_relaxation": {"space_group": "P321", "cell": {"a": 7.633, "c": 9.345}, "sites": [["Cs", "1a", 0, 0, 0], ["Cs", "2d", "1/3", "2/3", 0.3241], ["Sb", "2d", "1/3", "2/3", 0.8139], ["Cl", "3e", 0.4706, 0, 0], ["Cl", "6g", 0.1517, 0.7947, 0.6781]]}}, "measured": ["Measured at an unlisted temperature, in space group P321: a = 7.633 Å and c = 9.345 Å (Zeitschrift für Kristallographie 134, 142, 1971; COD 8104220). The relaxed volume is 3.0% smaller. The relaxed crystal is more symmetric than the measured one: its atoms are displaced by up to 0.25 Å."], "notes_on_the_results": {"notes": ["Relaxed Cs₃Sb₂Cl₉: space group P-3m1, 14 atoms in the primitive cell, 32.66 Å³ per atom, 3.49 g/cm³", "The crystal began in space group P321 with 14 atoms in the primitive cell, and ended within 0.03 Å of this higher symmetry.", "Neighbours: Cs1 has 12 Cl (6 at 3.78 and 6 at 3.85 Å) [CsCl₁₂ cuboctahedron]. Cs2 has 12 Cl (3 at 3.69, 6 at 3.78 and 3 at 3.79 Å) [CsCl₁₂ cuboctahedron]. Sb has 6 Cl (3 at 2.51 and 3 at 2.77 Å). Cl1 has 2 Sb at 2.77 Å (180° apart) and 4 Cs (2 at 3.78 and 2 at 3.79 Å). Cl2 has 1 Sb at 2.51 Å and 4 Cs (1 at 3.69, 2 at 3.78 and 1 at 3.85 Å).", "DFT ends in this structure both from the starting structure and from a learned potential's guess.", "Formation energy: −1.492 eV per atom, from bcc Cs (space group Im-3m), rhombohedral Sb (space group R-3m) and Cl₂ molecules.", "Magnetism: no moments survive from a start with parallel spins.", "Band gap (PBEsol): 2.17 eV, indirect, from Γ to a point near k = (0, 0.11, 0.44). The least direct gap is 2.25 eV, at Γ. Here k is in the reciprocal axes of the conventional cell."]}, "run_times": {"this_calculation": ["PBEsol single point, 3 runs (14 atoms): from 7 s (100 k-points) to 13 s (18 k-points, spin-polarised) on 4 vCPUs (AMD EPYC), summing to 32 s.", "PBEsol relaxation, 2 runs (14 atoms, 18 k-points): 22 s (8 steps) and 36 s (12 steps) on 4 vCPUs (Intel Xeon).", "PBEsol single point with band energies, 2 runs (14 atoms, 18 k-points): 6 s (bands at 14 k-points) and 9 s (bands at 24 k-points) on 4 vCPUs (AMD EPYC).", "Together these used 7.0 vCPU-minutes."]}}